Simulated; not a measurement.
{"material": "amorphous Ca₀.₉Al₀.₁O₀.₉N₀.₁ on GaN", "family": "amorphous insulators on GaN and silicon carbide", "design": {"channel": "GaN", "host": "Ca", "guest": "Al", "share": 0.1, "nitrogen": 0.1}, "what": "one periodic stack of amorphous Ca₀.₉Al₀.₁O₀.₉N₀.₁ and GaN(0001), with two interfaces", "formula": "Al6Ca54Ga120H18N126O63", "method": "Quenched from the melt with the learned potential PET-MAD, and partly relaxed in r²SCAN with the channel's inner planes held. The barriers use this stack's line-up, HSE06 edges for the channel, and dielectric-dependent PBE0 edges for the vibrating glass. The channel is two mirrored halves, whose backs are capped with hydrogen and face each other across a gap.", "check_against_measurements": {"summary": "Barriers for holes were compared with 18 photoemission values from three groups, mostly of simple oxides on GaN. A change of insulator within one group's values was 0.63 eV off, against 1.03 eV for predicting no change, but among the metal oxides alone it was hardly better than predicting no change. Barriers for electrons failed the same check (1.6 eV off, no better than no change), and oxynitrides, the interface's own dipole and the other properties are unchecked.", "properties": {"barrier for holes": {"bar": "missed, with an error in a change of 0.63 eV, where 0.5 was allowed and predicting no change gives 1.03", "least_change_taken_as_resolved": "0.65 eV"}}, "failed": {"barrier for electrons": "an error in a change of 1.63 eV, against a bar of 0.50 and 1.60 for predicting no change"}}, "known_limit": "Against 12 measured cases on GaN and SiC, ten of this method's conduction edges were within about 0.8 eV, as often high as low. MgO's was about 3 eV too low, and that of an oxide of Al and Ti 1.5 eV too high. So a change in the barrier for electrons between insulators was no better than predicting none.", "caveats": ["By our own rule, a cell is partly crystallised if its cations' strongest Bragg peak is over half a perfect crystal's. Glassy ones have 0.15 to 0.4 of it, and some lie between.", "The hybrid's gaps of these glasses can miss those of real films by about 2 eV either way. Silica's is 9.9 eV against a measured 8.9 (Afanas'ev and Stesmans, 2000), and MgO's barriers on GaN are 2.3 eV for holes and 0.1 for electrons, against a measured 1.2 and 2.8 (Supardan and colleagues, 2019)."], "quench_ps": 13.8, "partly_crystallised": false, "strongest_bragg_peak_of_the_cations": 0.28, "barriers_ev": {"electrons": null, "holes": null}, "r2scan_gap_at_one_k_point_ev": 0.005, "largest_force_left_ev_angstrom": 0.074, "structure_from_learned_potential": {"lattice_angstrom": [[9.567, 5.524, 0.0], [-9.567, 5.524, 0.0], [0.0, 0.0, 52.341]], "sites_fractional": [["Ga", 0.0103, 0.4942, 0.5362], ["Ga", 0.145, 0.8188, 0.5369], ["Ga", 0.0043, 0.0136, 0.5376], ["Ga", 0.1665, 0.3295, 0.5378], ["Ga", 0.3378, 0.6707, 0.5382], ["Ga", 0.3337, 0.1553, 0.5383], ["Ga", 0.4905, 0.4913, 0.5257], ["Ga", 0.6749, 0.8243, 0.535], ["Ga", 0.4932, 0.9931, 0.5375], ["Ga", 0.6714, 0.3466, 0.5345], ["Ga", 0.8372, 0.6659, 0.5285], ["Ga", 0.819, 0.1574, 0.5359], ["N", 0.1694, 0.6657, 0.5244], ["N", 0.3223, 0.985, 0.525], ["N", 0.1752, 0.1699, 0.5247], ["N", 0.3277, 0.5002, 0.5238], ["N", 0.5069, 0.8315, 0.5253], ["N", 0.4955, 0.3262, 0.5232], ["N", 0.6645, 0.6553, 0.5216], ["N", 0.8326, 0.9977, 0.5237], ["N", 0.6565, 0.1686, 0.5244], ["N", 0.8459, 0.5027, 0.5229], ["N", 0.9946, 0.8409, 0.523], ["N", 0.996, 0.3218, 0.5245], ["Ga", 0.1673, 0.6672, 0.4868], ["Ga", 0.3321, 0.9979, 0.4872], ["Ga", 0.1682, 0.1674, 0.487], ["Ga", 0.3284, 0.5001, 0.4854], ["Ga", 0.5003, 0.8334, 0.487], ["Ga", 0.4989, 0.3285, 0.4851], ["Ga", 0.6673, 0.6681, 0.4837], ["Ga", 0.8344, 0.0005, 0.4864], ["Ga", 0.6651, 0.1657, 0.4866], ["Ga", 0.8354, 0.4984, 0.485], ["Ga", 0.0025, 0.8374, 0.4853], ["Ga", 0.9993, 0.3312, 0.4867], ["N", 0.0, 0.5, 0.4742], ["N", 0.1667, 0.8333, 0.4742], ["N", 0.0, 0.0, 0.4742], ["N", 0.1667, 0.3333, 0.4742], ["N", 0.3333, 0.6667, 0.4742], ["N", 0.3333, 0.1667, 0.4742], ["N", 0.5, 0.5, 0.4742], ["N", 0.6667, 0.8333, 0.4742], ["N", 0.5, 0.0, 0.4742], ["N", 0.6667, 0.3333, 0.4742], ["N", 0.8333, 0.6667, 0.4742], ["N", 0.8333, 0.1667, 0.4742], ["Ga", 0.0, 0.5, 0.4368], ["Ga", 0.1667, 0.8333, 0.4368], ["Ga", 0.0, 0.0, 0.4368], ["Ga", 0.1667, 0.3333, 0.4368], ["Ga", 0.3333, 0.6667, 0.4368], ["Ga", 0.3333, 0.1667, 0.4368], ["Ga", 0.5, 0.5, 0.4368], ["Ga", 0.6667, 0.8333, 0.4368], ["Ga", 0.5, 0.0, 0.4368], ["Ga", 0.6667, 0.3333, 0.4368], ["Ga", 0.8333, 0.6667, 0.4368], ["Ga", 0.8333, 0.1667, 0.4368], ["N", 0.1667, 0.6667, 0.4246], ["N", 0.3333, 1.0, 0.4246], ["N", 0.1667, 0.1667, 0.4246], ["N", 0.3333, 0.5, 0.4246], ["N", 0.5, 0.8333, 0.4246], ["N", 0.5, 0.3333, 0.4246], ["N", 0.6667, 0.6667, 0.4246], ["N", 0.8333, 1.0, 0.4246], ["N", 0.6667, 0.1667, 0.4246], ["N", 0.8333, 0.5, 0.4246], ["N", 0.0, 0.8333, 0.4246], ["N", 1.0, 0.3333, 0.4246], ["Ga", 0.1667, 0.6667, 0.3872], ["Ga", 0.3333, 1.0, 0.3872], ["Ga", 0.1667, 0.1667, 0.3872], ["Ga", 0.3333, 0.5, 0.3872], ["Ga", 0.5, 0.8333, 0.3872], ["Ga", 0.5, 0.3333, 0.3872], ["Ga", 0.6667, 0.6667, 0.3872], ["Ga", 0.8333, 1.0, 0.3872], ["Ga", 0.6667, 0.1667, 0.3872], ["Ga", 0.8333, 0.5, 0.3872], ["Ga", 0.0, 0.8333, 0.3872], ["Ga", 1.0, 0.3333, 0.3872], ["N", 0.0, 0.5, 0.375], ["N", 0.1667, 0.8333, 0.375], ["N", 0.0, 0.0, 0.375], ["N", 0.1667, 0.3333, 0.375], ["N", 0.3333, 0.6667, 0.375], ["N", 0.3333, 0.1667, 0.375], ["N", 0.5, 0.5, 0.375], ["N", 0.6667, 0.8333, 0.375], ["N", 0.5, 0.0, 0.375], ["N", 0.6667, 0.3333, 0.375], ["N", 0.8333, 0.6667, 0.375], ["N", 0.8333, 0.1667, 0.375], ["Ga", 0.0, 0.5, 0.3376], ["Ga", 0.1667, 0.8333, 0.3376], ["Ga", 0.0, 0.0, 0.3376], ["Ga", 0.1667, 0.3333, 0.3376], ["Ga", 0.3333, 0.6667, 0.3376], ["Ga", 0.3333, 0.1667, 0.3376], ["Ga", 0.5, 0.5, 0.3376], ["Ga", 0.6667, 0.8333, 0.3376], ["Ga", 0.5, 0.0, 0.3376], ["Ga", 0.6667, 0.3333, 0.3376], ["Ga", 0.8333, 0.6667, 0.3376], ["Ga", 0.8333, 0.1667, 0.3376], ["N", 0.1667, 0.6667, 0.3253], ["N", 0.3333, 1.0, 0.3253], ["N", 0.1667, 0.1667, 0.3253], ["N", 0.3333, 0.5, 0.3253], ["N", 0.5, 0.8333, 0.3253], ["N", 0.5, 0.3333, 0.3253], ["N", 0.6667, 0.6667, 0.3253], ["N", 0.8333, 1.0, 0.3253], ["N", 0.6667, 0.1667, 0.3253], ["N", 0.8333, 0.5, 0.3253], ["N", 0.0, 0.8333, 0.3253], ["N", 1.0, 0.3333, 0.3253], ["H", 0.3333, 1.0, 0.3059], ["H", 0.1667, 0.1667, 0.3059], ["H", 0.3333, 0.5, 0.3059], ["H", 0.5, 0.8333, 0.3059], ["H", 0.6667, 0.6667, 0.3059], ["H", 0.6667, 0.1667, 0.3059], ["H", 0.8333, 0.5, 0.3059], ["H", 0.0, 0.8333, 0.3059], ["H", 1.0, 0.3333, 0.3059], ["Ga", 0.0047, 0.5037, 0.9979], ["Ga", 0.1774, 0.8392, 0.0018], ["Ga", 0.0033, 0.0017, 0.0093], ["Ga", 0.1741, 0.342, 0.997], ["Ga", 0.3349, 0.6703, 0.01], ["Ga", 0.328, 0.1613, 0.9992], ["Ga", 0.5122, 0.5006, 0.9971], ["Ga", 0.6645, 0.8261, 0.0001], ["Ga", 0.5028, 0.0005, 0.9967], ["Ga", 0.6692, 0.3316, 0.006], ["Ga", 0.8438, 0.6722, 0.9989], ["Ga", 0.8421, 0.1673, 0.996], ["N", 0.1646, 0.6651, 0.014], ["N", 0.3427, 0.0053, 0.0128], ["N", 0.1682, 0.175, 0.0128], ["N", 0.3431, 0.5038, 0.0113], ["N", 0.5039, 0.8383, 0.0132], ["N", 0.4994, 0.3304, 0.0112], ["N", 0.6742, 0.6638, 0.012], ["N", 0.8316, 0.998, 0.0118], ["N", 0.6743, 0.1655, 0.0106], ["N", 0.8374, 0.5015, 0.0115], ["N", 0.0071, 0.8355, 0.0136], ["N", 0.0045, 0.3365, 0.0101], ["Ga", 0.1636, 0.6658, 0.0512], ["Ga", 0.3356, 0.0012, 0.0495], ["Ga", 0.1696, 0.1705, 0.0505], ["Ga", 0.3345, 0.4972, 0.05], ["Ga", 0.5031, 0.8372, 0.0507], ["Ga", 0.4986, 0.3332, 0.0497], ["Ga", 0.6674, 0.6656, 0.0492], ["Ga", 0.8306, 0.0003, 0.0502], ["Ga", 0.6676, 0.1644, 0.0493], ["Ga", 0.8355, 0.5017, 0.0499], ["Ga", 0.0003, 0.8311, 0.051], ["Ga", 0.0005, 0.3336, 0.0482], ["N", 0.0, 0.5, 0.0618], ["N", 0.1667, 0.8333, 0.0618], ["N", 0.0, 0.0, 0.0618], ["N", 0.1667, 0.3333, 0.0618], ["N", 0.3333, 0.6667, 0.0618], ["N", 0.3333, 0.1667, 0.0618], ["N", 0.5, 0.5, 0.0618], ["N", 0.6667, 0.8333, 0.0618], ["N", 0.5, 0.0, 0.0618], ["N", 0.6667, 0.3333, 0.0618], ["N", 0.8333, 0.6667, 0.0618], ["N", 0.8333, 0.1667, 0.0618], ["Ga", 0.0, 0.5, 0.0992], ["Ga", 0.1667, 0.8333, 0.0992], ["Ga", 0.0, 0.0, 0.0992], ["Ga", 0.1667, 0.3333, 0.0992], ["Ga", 0.3333, 0.6667, 0.0992], ["Ga", 0.3333, 0.1667, 0.0992], ["Ga", 0.5, 0.5, 0.0992], ["Ga", 0.6667, 0.8333, 0.0992], ["Ga", 0.5, 0.0, 0.0992], ["Ga", 0.6667, 0.3333, 0.0992], ["Ga", 0.8333, 0.6667, 0.0992], ["Ga", 0.8333, 0.1667, 0.0992], ["N", 0.1667, 0.6667, 0.1115], ["N", 0.3333, 1.0, 0.1115], ["N", 0.1667, 0.1667, 0.1115], ["N", 0.3333, 0.5, 0.1115], ["N", 0.5, 0.8333, 0.1115], ["N", 0.5, 0.3333, 0.1115], ["N", 0.6667, 0.6667, 0.1115], ["N", 0.8333, 1.0, 0.1115], ["N", 0.6667, 0.1667, 0.1115], ["N", 0.8333, 0.5, 0.1115], ["N", 0.0, 0.8333, 0.1115], ["N", 1.0, 0.3333, 0.1115], ["Ga", 0.1667, 0.6667, 0.1489], ["Ga", 0.3333, 1.0, 0.1489], ["Ga", 0.1667, 0.1667, 0.1489], ["Ga", 0.3333, 0.5, 0.1489], ["Ga", 0.5, 0.8333, 0.1489], ["Ga", 0.5, 0.3333, 0.1489], ["Ga", 0.6667, 0.6667, 0.1489], ["Ga", 0.8333, 1.0, 0.1489], ["Ga", 0.6667, 0.1667, 0.1489], ["Ga", 0.8333, 0.5, 0.1489], ["Ga", 0.0, 0.8333, 0.1489], ["Ga", 1.0, 0.3333, 0.1489], ["N", 0.0, 0.5, 0.1611], ["N", 0.1667, 0.8333, 0.1611], ["N", 0.0, 0.0, 0.1611], ["N", 0.1667, 0.3333, 0.1611], ["N", 0.3333, 0.6667, 0.1611], ["N", 0.3333, 0.1667, 0.1611], ["N", 0.5, 0.5, 0.1611], ["N", 0.6667, 0.8333, 0.1611], ["N", 0.5, 0.0, 0.1611], ["N", 0.6667, 0.3333, 0.1611], ["N", 0.8333, 0.6667, 0.1611], ["N", 0.8333, 0.1667, 0.1611], ["Ga", 0.0, 0.5, 0.1985], ["Ga", 0.1667, 0.8333, 0.1985], ["Ga", 0.0, 0.0, 0.1985], ["Ga", 0.1667, 0.3333, 0.1985], ["Ga", 0.3333, 0.6667, 0.1985], ["Ga", 0.3333, 0.1667, 0.1985], ["Ga", 0.5, 0.5, 0.1985], ["Ga", 0.6667, 0.8333, 0.1985], ["Ga", 0.5, 0.0, 0.1985], ["Ga", 0.6667, 0.3333, 0.1985], ["Ga", 0.8333, 0.6667, 0.1985], ["Ga", 0.8333, 0.1667, 0.1985], ["N", 0.1667, 0.6667, 0.2107], ["N", 0.3333, 1.0, 0.2107], ["N", 0.1667, 0.1667, 0.2107], ["N", 0.3333, 0.5, 0.2107], ["N", 0.5, 0.8333, 0.2107], ["N", 0.5, 0.3333, 0.2107], ["N", 0.6667, 0.6667, 0.2107], ["N", 0.8333, 1.0, 0.2107], ["N", 0.6667, 0.1667, 0.2107], ["N", 0.8333, 0.5, 0.2107], ["N", 0.0, 0.8333, 0.2107], ["N", 1.0, 0.3333, 0.2107], ["H", 0.3333, 1.0, 0.2302], ["H", 0.1667, 0.1667, 0.2302], ["H", 0.3333, 0.5, 0.2302], ["H", 0.5, 0.8333, 0.2302], ["H", 0.6667, 0.6667, 0.2302], ["H", 0.6667, 0.1667, 0.2302], ["H", 0.8333, 0.5, 0.2302], ["H", 0.0, 0.8333, 0.2302], ["H", 1.0, 0.3333, 0.2302], ["Ca", 0.3053, 0.0468, 0.6564], ["O", 0.8561, 0.1947, 0.6681], ["Ca", 0.0249, 0.3663, 0.9396], ["Ca", 0.8346, 0.1257, 0.7088], ["Ca", 0.6185, 0.8995, 0.5869], ["N", 0.3837, 0.4062, 0.8753], ["O", 0.9819, 0.7395, 0.7364], ["O", 0.7124, 0.0287, 0.7618], ["O", 0.4861, 0.7978, 0.8083], ["O", 0.4665, 0.7215, 0.9184], ["Ca", 0.9982, 0.8914, 0.8991], ["O", 0.1728, 0.4931, 0.6197], ["Al", 0.6658, 0.8698, 0.7444], ["O", 0.3723, 0.2987, 0.8176], ["Ca", 0.0122, 0.0563, 0.9493], ["Ca", 0.3339, 0.0062, 0.941], ["Ca", 0.6354, 0.4097, 0.637], ["Al", 0.4573, 0.4242, 0.8434], ["O", 0.0222, 0.0537, 0.5725], ["Ca", 0.5382, 0.6532, 0.8839], ["O", 0.3402, 0.6602, 0.5739], ["O", 0.6185, 0.4192, 0.8447], ["O", 0.1092, 0.1465, 0.7852], ["O", 0.1847, 0.91, 0.8056], ["Ca", 0.5006, 0.2353, 0.7337], ["Al", 0.0444, 0.7022, 0.9509], ["O", 0.9494, 0.3452, 0.7255], ["Ca", 0.9601, 0.5472, 0.7139], ["O", 0.1922, 0.1767, 0.6408], ["Ca", 0.2861, 0.7276, 0.6536], ["Ca", 0.4899, 0.9412, 0.7783], ["N", 0.3821, 0.785, 0.7408], ["Ca", 0.6448, 0.715, 0.7994], ["Ca", 0.1544, 0.1693, 0.7429], ["O", 0.0917, 0.4795, 0.9014], ["O", 0.7855, 0.3097, 0.6166], ["Ca", 0.7335, 0.5926, 0.7514], ["O", 0.5505, 0.1947, 0.7757], ["Ca", 0.1938, 0.4481, 0.8664], ["O", 0.2004, 0.3749, 0.9621], ["Ca", 0.2686, 0.8975, 0.5896], ["O", 0.6982, 0.7758, 0.5687], ["Ca", 0.3288, 0.4243, 0.6436], ["O", 0.6901, 0.4131, 0.5682], ["Ca", 0.9449, 0.1883, 0.5931], ["O", 0.6255, 0.789, 0.9668], ["O", 0.4465, 0.2028, 0.9131], ["Ca", 0.6102, 0.2013, 0.5849], ["O", 0.0339, 0.1205, 0.7068], ["O", 0.1422, 0.9684, 0.8628], ["O", 0.5119, 0.4951, 0.9619], ["Ca", 0.5889, 0.3838, 0.8884], ["O", 0.8372, 0.9062, 0.9254], ["Al", 0.401, 0.6668, 0.8315], ["O", 0.2845, 0.8811, 0.6867], ["O", 0.5455, 0.1813, 0.6579], ["Ca", 0.7221, 0.5841, 0.6897], ["O", 0.0368, 0.4823, 0.5712], ["Ca", 0.6775, 0.0828, 0.6413], ["Ca", 0.094, 0.029, 0.827], ["Ca", 0.6956, 0.7712, 0.6426], ["Ca", 0.4062, 0.6219, 0.9552], ["O", 0.2722, 0.1312, 0.9663], ["Ca", 0.759, 0.2575, 0.7516], ["O", 0.1872, 0.3528, 0.5737], ["Ca", 0.603, 0.3805, 0.8019], ["Ca", 0.2688, 0.7066, 0.9027], ["O", 0.7266, 0.4269, 0.7255], ["Ca", 0.8086, 0.6395, 0.8397], ["O", 0.5266, 0.841, 0.6585], ["O", 0.0614, 0.7744, 0.5702], ["O", 0.1908, 0.8252, 0.968], ["O", 0.2083, 0.8552, 0.6305], ["Ca", 0.9776, 0.7303, 0.6484], ["O", 0.7336, 0.6089, 0.8966], ["Ca", 0.4938, 0.6635, 0.6892], ["Ca", 0.9065, 0.8473, 0.5896], ["Ca", 0.3411, 0.3006, 0.9382], ["O", 0.7949, 0.9826, 0.6188], ["O", 0.7853, 0.8278, 0.7591], ["O", 0.4604, 0.3986, 0.6122], ["Ca", 0.9798, 0.0677, 0.6592], ["O", 0.2844, 0.0741, 0.7444], ["Ca", 0.2804, 0.1633, 0.8846], ["Ca", 0.8914, 0.5275, 0.5911], ["O", 0.2662, 0.5329, 0.6767], ["Al", 0.4452, 0.5489, 0.746], ["O", 0.1393, 0.1219, 0.9162], ["O", 0.8761, 0.8717, 0.8143], ["Al", 0.1937, 0.5079, 0.5862], ["N", 0.8804, 0.518, 0.6706], ["O", 0.6877, 0.8917, 0.7117], ["O", 0.3604, 0.1395, 0.5727], ["Ca", 0.9689, 0.4012, 0.6459], ["O", 0.017, 0.533, 0.9628], ["O", 0.7663, 0.123, 0.5698], ["Ca", 0.8775, 0.0223, 0.7866], ["O", 0.7926, 0.6425, 0.6134], ["O", 0.2528, 0.5054, 0.8238], ["Ca", 0.6003, 0.5441, 0.5843], ["Ca", 0.668, 0.9567, 0.9397], ["O", 0.4804, 0.9735, 0.5732], ["O", 0.8699, 0.1549, 0.9615], ["Ca", 0.9439, 0.572, 0.8938], ["Ca", 0.5037, 0.9428, 0.6965], ["O", 0.511, 0.5156, 0.7744], ["Ca", 0.7212, 0.2953, 0.6866], ["N", 0.0946, 0.7609, 0.9179], ["N", 0.8732, 0.8266, 0.6709], ["O", 0.5669, 0.5775, 0.7219], ["Ca", 0.1903, 0.8082, 0.8445], ["O", 0.8895, 0.6967, 0.9646], ["Ca", 0.2239, 0.8623, 0.7279], ["O", 0.5102, 0.9979, 0.9624], ["O", 0.789, 0.5906, 0.7941], ["O", 0.3489, 0.7031, 0.8617], ["Ca", 0.9114, 0.882, 0.7124], ["Ca", 0.7204, 0.6853, 0.939], ["Ca", 0.1461, 0.3796, 0.7067], ["Ca", 0.9822, 0.7887, 0.7828], ["O", 0.989, 0.6395, 0.8546], ["O", 0.6215, 0.1374, 0.718], ["O", 0.2768, 0.4045, 0.7424], ["Ca", 0.316, 0.1136, 0.7873], ["Ca", 0.2569, 0.2201, 0.5969], ["O", 0.5344, 0.6141, 0.8369], ["Ca", 0.2719, 0.3896, 0.7922], ["O", 0.5591, 0.5491, 0.6617], ["N", 0.4667, 0.738, 0.7476]]}, "structure_after_r2scan": {"lattice_angstrom": [[9.567, 5.524, 0.0], [-9.567, 5.524, 0.0], [0.0, 0.0, 52.341]], "sites_fractional": [["Ga", 0.0046, 0.4977, 0.5355], ["Ga", 0.1504, 0.8258, 0.5368], ["Ga", 0.0018, 0.0133, 0.5386], ["Ga", 0.1649, 0.3316, 0.5369], ["Ga", 0.3319, 0.6668, 0.5382], ["Ga", 0.3386, 0.1616, 0.5375], ["Ga", 0.4884, 0.4918, 0.5355], ["Ga", 0.674, 0.8215, 0.5359], ["Ga", 0.4933, 0.9927, 0.5381], ["Ga", 0.6679, 0.3482, 0.5351], ["Ga", 0.8333, 0.6667, 0.5287], ["Ga", 0.8235, 0.165, 0.5372], ["N", 0.1673, 0.6681, 0.524], ["N", 0.3257, 0.9886, 0.5246], ["N", 0.1725, 0.169, 0.5249], ["N", 0.3257, 0.5007, 0.5236], ["N", 0.5046, 0.8297, 0.5259], ["N", 0.4961, 0.3301, 0.5226], ["N", 0.6621, 0.6562, 0.5216], ["N", 0.8308, 0.0002, 0.5246], ["N", 0.6574, 0.1693, 0.5252], ["N", 0.8416, 0.5034, 0.5225], ["N", 0.9942, 0.8415, 0.5234], ["N", 0.9953, 0.326, 0.5239], ["Ga", 0.1677, 0.6673, 0.4869], ["Ga", 0.3329, 0.9989, 0.4873], ["Ga", 0.1681, 0.1674, 0.4873], ["Ga", 0.3317, 0.5003, 0.4866], ["Ga", 0.5001, 0.8327, 0.4876], ["Ga", 0.4988, 0.3325, 0.4861], ["Ga", 0.6644, 0.6656, 0.4849], ["Ga", 0.8338, 0.0006, 0.4872], ["Ga", 0.6649, 0.1664, 0.4874], ["Ga", 0.8346, 0.4986, 0.4852], ["Ga", 0.0017, 0.8371, 0.4859], ["Ga", 0.9996, 0.3316, 0.4868], ["N", 0.0, 0.5, 0.4742], ["N", 0.1667, 0.8333, 0.4742], ["N", 0.0, 0.0, 0.4742], ["N", 0.1667, 0.3333, 0.4742], ["N", 0.3333, 0.6667, 0.4742], ["N", 0.3333, 0.1667, 0.4742], ["N", 0.5, 0.5, 0.4742], ["N", 0.6667, 0.8333, 0.4742], ["N", 0.5, 0.0, 0.4742], ["N", 0.6667, 0.3333, 0.4742], ["N", 0.8333, 0.6667, 0.4742], ["N", 0.8333, 0.1667, 0.4742], ["Ga", 0.0, 0.5, 0.4368], ["Ga", 0.1667, 0.8333, 0.4368], ["Ga", 0.0, 0.0, 0.4368], ["Ga", 0.1667, 0.3333, 0.4368], ["Ga", 0.3333, 0.6667, 0.4368], ["Ga", 0.3333, 0.1667, 0.4368], ["Ga", 0.5, 0.5, 0.4368], ["Ga", 0.6667, 0.8333, 0.4368], ["Ga", 0.5, 0.0, 0.4368], ["Ga", 0.6667, 0.3333, 0.4368], ["Ga", 0.8333, 0.6667, 0.4368], ["Ga", 0.8333, 0.1667, 0.4368], ["N", 0.1667, 0.6667, 0.4246], ["N", 0.3333, 1.0, 0.4246], ["N", 0.1667, 0.1667, 0.4246], ["N", 0.3333, 0.5, 0.4246], ["N", 0.5, 0.8333, 0.4246], ["N", 0.5, 0.3333, 0.4246], ["N", 0.6667, 0.6667, 0.4246], ["N", 0.8333, 1.0, 0.4246], ["N", 0.6667, 0.1667, 0.4246], ["N", 0.8333, 0.5, 0.4246], ["N", 0.0, 0.8333, 0.4246], ["N", 1.0, 0.3333, 0.4246], ["Ga", 0.1667, 0.6667, 0.3872], ["Ga", 0.3333, 1.0, 0.3872], ["Ga", 0.1667, 0.1667, 0.3872], ["Ga", 0.3333, 0.5, 0.3872], ["Ga", 0.5, 0.8333, 0.3872], ["Ga", 0.5, 0.3333, 0.3872], ["Ga", 0.6667, 0.6667, 0.3872], ["Ga", 0.8333, 1.0, 0.3872], ["Ga", 0.6667, 0.1667, 0.3872], ["Ga", 0.8333, 0.5, 0.3872], ["Ga", 0.0, 0.8333, 0.3872], ["Ga", 1.0, 0.3333, 0.3872], ["N", 0.0, 0.5, 0.375], ["N", 0.1667, 0.8333, 0.375], ["N", 0.0, 0.0, 0.375], ["N", 0.1667, 0.3333, 0.375], ["N", 0.3333, 0.6667, 0.375], ["N", 0.3333, 0.1667, 0.375], ["N", 0.5, 0.5, 0.375], ["N", 0.6667, 0.8333, 0.375], ["N", 0.5, 0.0, 0.375], ["N", 0.6667, 0.3333, 0.375], ["N", 0.8333, 0.6667, 0.375], ["N", 0.8333, 0.1667, 0.375], ["Ga", 0.0, 0.5, 0.3376], ["Ga", 0.1667, 0.8333, 0.3376], ["Ga", 0.0, 0.0, 0.3376], ["Ga", 0.1667, 0.3333, 0.3376], ["Ga", 0.3333, 0.6667, 0.3376], ["Ga", 0.3333, 0.1667, 0.3376], ["Ga", 0.5, 0.5, 0.3376], ["Ga", 0.6667, 0.8333, 0.3376], ["Ga", 0.5, 0.0, 0.3376], ["Ga", 0.6667, 0.3333, 0.3376], ["Ga", 0.8333, 0.6667, 0.3376], ["Ga", 0.8333, 0.1667, 0.3376], ["N", 0.1667, 0.6667, 0.3253], ["N", 0.3333, 1.0, 0.3253], ["N", 0.1667, 0.1667, 0.3253], ["N", 0.3333, 0.5, 0.3253], ["N", 0.5, 0.8333, 0.3253], ["N", 0.5, 0.3333, 0.3253], ["N", 0.6667, 0.6667, 0.3253], ["N", 0.8333, 1.0, 0.3253], ["N", 0.6667, 0.1667, 0.3253], ["N", 0.8333, 0.5, 0.3253], ["N", 0.0, 0.8333, 0.3253], ["N", 1.0, 0.3333, 0.3253], ["H", 0.3333, 1.0, 0.3059], ["H", 0.1667, 0.1667, 0.3059], ["H", 0.3333, 0.5, 0.3059], ["H", 0.5, 0.8333, 0.3059], ["H", 0.6667, 0.6667, 0.3059], ["H", 0.6667, 0.1667, 0.3059], ["H", 0.8333, 0.5, 0.3059], ["H", 0.0, 0.8333, 0.3059], ["H", 1.0, 0.3333, 0.3059], ["Ga", 0.0025, 0.5039, 0.9981], ["Ga", 0.1727, 0.8389, 0.0014], ["Ga", 0.003, 0.0011, 0.0016], ["Ga", 0.1706, 0.3387, 0.9969], ["Ga", 0.3336, 0.671, 0.0097], ["Ga", 0.3272, 0.1631, 0.9993], ["Ga", 0.5093, 0.4999, 0.9969], ["Ga", 0.6634, 0.8276, 0.9999], ["Ga", 0.4991, 0.0004, 0.997], ["Ga", 0.6682, 0.3324, 0.0054], ["Ga", 0.8412, 0.6733, 0.9991], ["Ga", 0.8375, 0.1639, 0.9961], ["N", 0.1637, 0.6657, 0.0137], ["N", 0.3391, 0.0043, 0.0128], ["N", 0.1676, 0.175, 0.0127], ["N", 0.3407, 0.5038, 0.0112], ["N", 0.5019, 0.8387, 0.0132], ["N", 0.4995, 0.3319, 0.0115], ["N", 0.6708, 0.6636, 0.0119], ["N", 0.8293, 0.9976, 0.0118], ["N", 0.6712, 0.1656, 0.0107], ["N", 0.8356, 0.5019, 0.0117], ["N", 0.0046, 0.8351, 0.0135], ["N", 0.0013, 0.3356, 0.0101], ["Ga", 0.163, 0.6663, 0.0508], ["Ga", 0.3348, 0.0011, 0.0494], ["Ga", 0.1667, 0.168, 0.0495], ["Ga", 0.334, 0.4964, 0.0496], ["Ga", 0.5037, 0.8377, 0.0504], ["Ga", 0.498, 0.3329, 0.0495], ["Ga", 0.6673, 0.6659, 0.049], ["Ga", 0.8329, 0.0002, 0.0491], ["Ga", 0.6677, 0.1643, 0.049], ["Ga", 0.8352, 0.5022, 0.0496], ["Ga", 0.0001, 0.8336, 0.0501], ["Ga", 0.0001, 0.333, 0.048], ["N", 0.0, 0.5, 0.0618], ["N", 0.1667, 0.8333, 0.0618], ["N", 0.0, 0.0, 0.0618], ["N", 0.1667, 0.3333, 0.0618], ["N", 0.3333, 0.6667, 0.0618], ["N", 0.3333, 0.1667, 0.0618], ["N", 0.5, 0.5, 0.0618], ["N", 0.6667, 0.8333, 0.0618], ["N", 0.5, 0.0, 0.0618], ["N", 0.6667, 0.3333, 0.0618], ["N", 0.8333, 0.6667, 0.0618], ["N", 0.8333, 0.1667, 0.0618], ["Ga", 0.0, 0.5, 0.0992], ["Ga", 0.1667, 0.8333, 0.0992], ["Ga", 0.0, 0.0, 0.0992], ["Ga", 0.1667, 0.3333, 0.0992], ["Ga", 0.3333, 0.6667, 0.0992], ["Ga", 0.3333, 0.1667, 0.0992], ["Ga", 0.5, 0.5, 0.0992], ["Ga", 0.6667, 0.8333, 0.0992], ["Ga", 0.5, 0.0, 0.0992], ["Ga", 0.6667, 0.3333, 0.0992], ["Ga", 0.8333, 0.6667, 0.0992], ["Ga", 0.8333, 0.1667, 0.0992], ["N", 0.1667, 0.6667, 0.1115], ["N", 0.3333, 1.0, 0.1115], ["N", 0.1667, 0.1667, 0.1115], ["N", 0.3333, 0.5, 0.1115], ["N", 0.5, 0.8333, 0.1115], ["N", 0.5, 0.3333, 0.1115], ["N", 0.6667, 0.6667, 0.1115], ["N", 0.8333, 1.0, 0.1115], ["N", 0.6667, 0.1667, 0.1115], ["N", 0.8333, 0.5, 0.1115], ["N", 0.0, 0.8333, 0.1115], ["N", 1.0, 0.3333, 0.1115], ["Ga", 0.1667, 0.6667, 0.1489], ["Ga", 0.3333, 1.0, 0.1489], ["Ga", 0.1667, 0.1667, 0.1489], ["Ga", 0.3333, 0.5, 0.1489], ["Ga", 0.5, 0.8333, 0.1489], ["Ga", 0.5, 0.3333, 0.1489], ["Ga", 0.6667, 0.6667, 0.1489], ["Ga", 0.8333, 1.0, 0.1489], ["Ga", 0.6667, 0.1667, 0.1489], ["Ga", 0.8333, 0.5, 0.1489], ["Ga", 0.0, 0.8333, 0.1489], ["Ga", 1.0, 0.3333, 0.1489], ["N", 0.0, 0.5, 0.1611], ["N", 0.1667, 0.8333, 0.1611], ["N", 0.0, 0.0, 0.1611], ["N", 0.1667, 0.3333, 0.1611], ["N", 0.3333, 0.6667, 0.1611], ["N", 0.3333, 0.1667, 0.1611], ["N", 0.5, 0.5, 0.1611], ["N", 0.6667, 0.8333, 0.1611], ["N", 0.5, 0.0, 0.1611], ["N", 0.6667, 0.3333, 0.1611], ["N", 0.8333, 0.6667, 0.1611], ["N", 0.8333, 0.1667, 0.1611], ["Ga", 0.0, 0.5, 0.1985], ["Ga", 0.1667, 0.8333, 0.1985], ["Ga", 0.0, 0.0, 0.1985], ["Ga", 0.1667, 0.3333, 0.1985], ["Ga", 0.3333, 0.6667, 0.1985], ["Ga", 0.3333, 0.1667, 0.1985], ["Ga", 0.5, 0.5, 0.1985], ["Ga", 0.6667, 0.8333, 0.1985], ["Ga", 0.5, 0.0, 0.1985], ["Ga", 0.6667, 0.3333, 0.1985], ["Ga", 0.8333, 0.6667, 0.1985], ["Ga", 0.8333, 0.1667, 0.1985], ["N", 0.1667, 0.6667, 0.2107], ["N", 0.3333, 1.0, 0.2107], ["N", 0.1667, 0.1667, 0.2107], ["N", 0.3333, 0.5, 0.2107], ["N", 0.5, 0.8333, 0.2107], ["N", 0.5, 0.3333, 0.2107], ["N", 0.6667, 0.6667, 0.2107], ["N", 0.8333, 1.0, 0.2107], ["N", 0.6667, 0.1667, 0.2107], ["N", 0.8333, 0.5, 0.2107], ["N", 0.0, 0.8333, 0.2107], ["N", 1.0, 0.3333, 0.2107], ["H", 0.3333, 1.0, 0.2302], ["H", 0.1667, 0.1667, 0.2302], ["H", 0.3333, 0.5, 0.2302], ["H", 0.5, 0.8333, 0.2302], ["H", 0.6667, 0.6667, 0.2302], ["H", 0.6667, 0.1667, 0.2302], ["H", 0.8333, 0.5, 0.2302], ["H", 0.0, 0.8333, 0.2302], ["H", 1.0, 0.3333, 0.2302], ["Ca", 0.2763, 0.0483, 0.6556], ["O", 0.8269, 0.1982, 0.671], ["Ca", 0.0076, 0.3614, 0.9407], ["Ca", 0.7981, 0.1232, 0.7111], ["Ca", 0.6579, 0.9334, 0.5868], ["N", 0.3598, 0.3977, 0.8782], ["O", 0.944, 0.7409, 0.7379], ["O", 0.6618, 0.0161, 0.7645], ["O", 0.4362, 0.78, 0.8114], ["O", 0.4443, 0.7191, 0.9198], ["Ca", 0.9733, 0.8782, 0.8975], ["O", 0.1228, 0.4569, 0.6174], ["Al", 0.6215, 0.8618, 0.7461], ["O", 0.3332, 0.2889, 0.8199], ["Ca", 0.9759, 0.0411, 0.9465], ["Ca", 0.3259, 0.0059, 0.9412], ["Ca", 0.6159, 0.4081, 0.639], ["Al", 0.4246, 0.4139, 0.8454], ["O", 0.0159, 0.0479, 0.5736], ["Ca", 0.512, 0.6479, 0.885], ["O", 0.31, 0.6568, 0.5743], ["O", 0.5872, 0.4121, 0.8455], ["O", 0.07, 0.1379, 0.7867], ["O", 0.1521, 0.9026, 0.805], ["Ca", 0.4646, 0.2442, 0.733], ["Al", 0.0296, 0.7, 0.9508], ["O", 0.9076, 0.3406, 0.7284], ["Ca", 0.9222, 0.5453, 0.7173], ["O", 0.1571, 0.1743, 0.6382], ["Ca", 0.2516, 0.7356, 0.6592], ["Ca", 0.4167, 0.8848, 0.7775], ["N", 0.3437, 0.7782, 0.736], ["Ca", 0.6047, 0.7135, 0.8005], ["Ca", 0.1178, 0.1657, 0.7445], ["O", 0.0586, 0.4662, 0.9022], ["O", 0.7465, 0.3041, 0.6201], ["Ca", 0.6914, 0.5878, 0.7527], ["O", 0.5164, 0.2186, 0.7743], ["Ca", 0.1647, 0.4307, 0.8692], ["O", 0.1919, 0.3776, 0.9622], ["Ca", 0.2699, 0.8397, 0.5917], ["O", 0.7108, 0.7836, 0.5696], ["Ca", 0.2999, 0.4219, 0.6434], ["O", 0.6907, 0.4149, 0.5686], ["Ca", 0.9592, 0.1909, 0.5977], ["O", 0.6159, 0.7857, 0.9669], ["O", 0.4284, 0.1917, 0.9123], ["Ca", 0.5945, 0.201, 0.5854], ["O", 0.0012, 0.1242, 0.7084], ["O", 0.117, 0.9624, 0.8621], ["O", 0.5035, 0.4914, 0.9617], ["Ca", 0.5664, 0.3776, 0.8884], ["O", 0.8058, 0.895, 0.9221], ["Al", 0.3607, 0.6484, 0.8341], ["O", 0.2496, 0.8932, 0.687], ["O", 0.5138, 0.189, 0.6599], ["Ca", 0.6863, 0.5851, 0.6913], ["O", 0.0197, 0.4846, 0.5701], ["Ca", 0.6503, 0.0929, 0.6438], ["Ca", 0.0638, 0.0257, 0.8269], ["Ca", 0.6591, 0.7828, 0.647], ["Ca", 0.393, 0.6138, 0.9562], ["O", 0.2859, 0.1419, 0.9661], ["Ca", 0.7096, 0.243, 0.7541], ["O", 0.1723, 0.3475, 0.5727], ["Ca", 0.5634, 0.3871, 0.802], ["Ca", 0.2397, 0.6935, 0.9043], ["O", 0.6919, 0.4309, 0.7255], ["Ca", 0.7759, 0.6358, 0.8399], ["O", 0.4888, 0.8395, 0.6621], ["O", 0.083, 0.7913, 0.57], ["O", 0.1781, 0.8239, 0.9675], ["O", 0.1824, 0.8446, 0.6306], ["Ca", 0.9467, 0.7293, 0.6507], ["O", 0.7125, 0.6011, 0.8969], ["Ca", 0.4428, 0.6545, 0.6933], ["Ca", 0.9303, 0.8386, 0.5902], ["Ca", 0.3242, 0.2959, 0.9371], ["O", 0.778, 0.9996, 0.6236], ["O", 0.7441, 0.8228, 0.7612], ["O", 0.4465, 0.4015, 0.6137], ["Ca", 0.9495, 0.0695, 0.6608], ["O", 0.25, 0.0729, 0.7448], ["Ca", 0.2596, 0.1509, 0.8845], ["Ca", 0.8728, 0.4984, 0.5958], ["O", 0.2111, 0.516, 0.6759], ["Al", 0.4047, 0.5447, 0.7482], ["O", 0.1193, 0.1151, 0.9157], ["O", 0.8393, 0.8718, 0.8163], ["Al", 0.1679, 0.4955, 0.5849], ["N", 0.8546, 0.5197, 0.6729], ["O", 0.6572, 0.8903, 0.7137], ["O", 0.3754, 0.157, 0.5714], ["Ca", 0.9551, 0.4046, 0.6509], ["O", 0.0075, 0.533, 0.9632], ["O", 0.7884, 0.1499, 0.5717], ["Ca", 0.8355, 0.019, 0.7881], ["O", 0.7952, 0.638, 0.6141], ["O", 0.2111, 0.487, 0.827], ["Ca", 0.6034, 0.5514, 0.587], ["Ca", 0.6406, 0.9434, 0.9389], ["O", 0.4867, 0.9715, 0.5738], ["O", 0.8529, 0.1514, 0.9611], ["Ca", 0.9161, 0.5633, 0.8937], ["Ca", 0.4669, 0.9409, 0.7003], ["O", 0.4722, 0.5117, 0.7766], ["Ca", 0.6927, 0.299, 0.689], ["N", 0.0691, 0.7524, 0.9175], ["N", 0.8421, 0.829, 0.6727], ["O", 0.5163, 0.5529, 0.7232], ["Ca", 0.1591, 0.8009, 0.8435], ["O", 0.8748, 0.6922, 0.9646], ["Ca", 0.1866, 0.8619, 0.7279], ["O", 0.5004, 0.9968, 0.9627], ["O", 0.7536, 0.5935, 0.7953], ["O", 0.3184, 0.6844, 0.8649], ["Ca", 0.8752, 0.8842, 0.7141], ["Ca", 0.7053, 0.6777, 0.9388], ["Ca", 0.1051, 0.3792, 0.7099], ["Ca", 0.9434, 0.7908, 0.7828], ["O", 0.9578, 0.6395, 0.8552], ["O", 0.5876, 0.1406, 0.7193], ["O", 0.2354, 0.399, 0.7452], ["Ca", 0.2876, 0.1102, 0.7872], ["Ca", 0.2579, 0.2219, 0.5953], ["O", 0.4985, 0.6016, 0.8381], ["Ca", 0.2337, 0.3814, 0.7939], ["O", 0.5236, 0.5575, 0.6636], ["N", 0.4298, 0.7268, 0.7494]]}, "definitions": "The barrier for holes is the channel's valence edge less the insulator's, and that for electrons is the insulator's conduction edge less the channel's. By our own rule, the glass's valence edge passes over one filled level for every 20 anions, which in oxides usually puts it 0.2 to 0.7 eV under the highest, and with nitrogen can put it further. Its conduction edge passes over up to as many empty levels that are spread over fewer than ten atoms.", "notes_on_the_results": {"why_null": "Most of this design's stacks have no gap, so charge can cross their interfaces and pin the line-up. The mean barriers are left null, as are those of each stack with no gap."}, "run_times": ["r²SCAN and HSE06 on the channel's crystal (4 atoms): 11 s on 16 vCPUs (Intel Xeon).", "melt, quench and vibrations of the glass with PET-MAD, 6 runs (116 atoms): 1,103 to 1,540 s each on 4 vCPUs (AMD EPYC, Intel Xeon).", "r²SCAN relaxation of the glass in the DFT code, 6 runs (116 atoms): 385 to 1,664 s each on 16 vCPUs (Intel Xeon).", "levels of the glass in the DFT code, once with HSE06 and twice with dielectric-dependent PBE0, 6 runs (116 atoms): 487 to 954 s each on 16 vCPUs (Intel Xeon).", "melt and quench of the insulator on the channel with PET-MAD, 10 runs (297 atoms): 513 to 1,358 s each on 16 vCPUs (AMD EPYC, Intel Xeon).", "r²SCAN relaxation of the stack in the DFT code, 10 runs (387 atoms): 1,039 to 2,640 s each on 16 vCPUs (Intel Xeon)."]}